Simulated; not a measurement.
{"material": "Ge₀.₉₀₆₂₅Sn₀.₀₉₃₇₅/MgS on GaAs(110)", "family": "junctions between semiconductors of different families", "design": {"substrate": "GaAs", "face": "110", "first": "Ge0.90625Sn0.09375", "second": "MgS"}, "junction": "Ge₀.₉₀₆₂₅Sn₀.₀₉₃₇₅/MgS on GaAs(110)", "substrate": "GaAs", "face": "110", "method": "VASP. Each layer is strained to the substrate's lattice and relaxed in r²SCAN+rVV10. Its band edges are HSE06's, plus the shift that spin–orbit coupling gives the valence edge in r²SCAN. A superlattice of the two, relaxed in r²SCAN, lines them up. An alloy's conduction edge is the centre of its lowest unfolded valley. Its valence edge comes from the centre of its cell's three top levels, split again by the standard three-band formula, with its parents' calculated splitting under this strain and the cell's own strength of spin–orbit coupling.", "check_against_measurements": {"summary": "Against 14 measured junctions between families, the barrier for holes missed by 0.38 eV on average and by up to 0.75. Ten have germanium or its tin alloy as one side, six of them from one laboratory, and all ten steps came out too large in size. Only two join a III–V to a II–VI, and both came out about 0.2 eV too small. The other two, with silicon and copper chloride, came out 0.6 eV too small, and silicon-rich layers were left out of these rules after that was seen. Ten were measured on (001), where the offset depends on the interface's make-up, and all were calculated on (110). Barriers for electrons missed by 0.34 on average, their changes were no better than predicting none, and the gaps weren't scored.", "properties": {"barrier for holes": {"bar": "missed, with values 0.38 eV off on average against a bar of 0.34, though its error in a change is 0.17 where predicting no change has 0.49", "least_change_taken_as_resolved": "0.65 eV"}}, "failed": {"barrier for electrons": "an error in a change of 0.34 eV, against a bar of 0.17 and 0.33 for predicting no change"}}, "limits": "The atoms are at rest and the interfaces abrupt. Each layer is taken as coherent and uniform, whether or not it could be grown so. This method's gaps are mostly too small, by up to about 0.3 eV in cubic III–V compounds, 0.5 in cubic II–VI ones and 0.9 in ZnO, so it can close a narrow gap that is really open. Real interfaces between families mix and dope each other, which is left out. Against the centre of the top levels in cells of 256 atoms, in r²SCAN without spin–orbit coupling, an alloy's valence edge was mostly within 0.04 eV, but up to 0.12 too low in alloys of very unlike anions, whose highest, partly localised level lay up to 0.18 above it. The small cell also mixes the valleys, so the conduction edge can lie 0.3 eV above the cell's lowest level, and is then uncertain by about 0.1.", "definition": "A barrier is the step in energy that a carrier meets in passing from the first layer into the second, as the mean of the superlattice's two interfaces. For electrons it is the second layer's conduction edge less the first's, and for holes the first layer's valence edge less the second's.", "barriers_eV": {"HSE06": {"electrons": 0.655, "holes": 3.428}, "HSE06 with spin–orbit coupling": {"electrons": 0.655, "holes": 3.511}}, "alignment_as_calculated": "of type I, with both carriers in the first layer", "first_layer": {"material": "Ge0.90625Sn0.09375", "cell": "one special quasirandom structure of 32 atoms", "unstrained_a_by_Vegards_law_A": 5.733, "mean_strain_in_plane_percent": -1.43, "strain_along_growth_axis_percent": 0.88, "mean_tensile_stress_in_plane_GPa": -2.5, "mean_bond_lengths_A": {"Ge–Ge": 2.445, "Ge–Sn": 2.567, "Sn–Sn": 2.691}, "band_gap_eV": {"HSE06": 0.471, "HSE06 with spin–orbit coupling": 0.366}, "HSE06_valleys_above_conduction_edge_eV": {"L": [0.25, 0.24, 0.0, 0.0], "Γ": [0.1], "Δ": [0.43, 0.42, 0.24], "X": [0.59, 0.54, 0.31]}, "splitting_of_top_two_valence_bands_from_its_parents_under_this_strain_eV": 0.104, "small_cells_own_highest_level_above_the_valence_edge_eV": 0.015, "structure_before_relaxing": {"cell_A": [[7.992, 0.0, 0.0], [0.0, 11.302, 0.0], [0.0, 0.0, 8.178]], "symbols": ["Ge", "Ge", "Ge", "Ge", "Ge", "Ge", "Ge", "Ge", "Ge", "Ge", "Ge", "Ge", "Ge", "Ge", "Sn", "Ge", "Ge", "Ge", "Ge", "Ge", "Ge", "Ge", "Ge", "Ge", "Ge", "Ge", "Ge", "Ge", "Ge", "Sn", "Ge", "Sn"], "positions_A": [[0.0, 0.0, 1.022], [0.0, 1.413, 3.067], [1.998, 2.826, 3.067], [1.998, 4.238, 1.022], [0.0, 0.0, 5.111], [0.0, 1.413, 7.156], [1.998, 2.826, 7.156], [1.998, 4.238, 5.111], [0.0, 5.651, 1.022], [0.0, 7.064, 3.067], [1.998, 8.476, 3.067], [1.998, 9.889, 1.022], [0.0, 5.651, 5.111], [0.0, 7.064, 7.156], [1.998, 8.476, 7.156], [1.998, 9.889, 5.111], [3.996, 0.0, 1.022], [3.996, 1.413, 3.067], [5.994, 2.826, 3.067], [5.994, 4.238, 1.022], [3.996, 0.0, 5.111], [3.996, 1.413, 7.156], [5.994, 2.826, 7.156], [5.994, 4.238, 5.111], [3.996, 5.651, 1.022], [3.996, 7.064, 3.067], [5.994, 8.476, 3.067], [5.994, 9.889, 1.022], [3.996, 5.651, 5.111], [3.996, 7.064, 7.156], [5.994, 8.476, 7.156], [5.994, 9.889, 5.111]]}, "structure_after_relaxing": {"cell_A": [[7.992, 0.0, 0.0], [0.0, 11.302, 0.0], [0.0, 0.0, 8.179]], "symbols": ["Ge", "Ge", "Ge", "Ge", "Ge", "Ge", "Ge", "Ge", "Ge", "Ge", "Ge", "Ge", "Ge", "Ge", "Sn", "Ge", "Ge", "Ge", "Ge", "Ge", "Ge", "Ge", "Ge", "Ge", "Ge", "Ge", "Ge", "Ge", "Ge", "Sn", "Ge", "Sn"], "positions_A": [[-0.011, 0.052, 1.056], [-0.003, 1.447, 3.054], [1.979, 2.831, 3.052], [1.979, 4.2, 1.04], [0.062, 0.13, 5.083], [0.015, 1.431, 7.172], [1.998, 2.857, 7.172], [1.98, 4.207, 5.094], [0.002, 5.614, 1.039], [0.013, 7.034, 3.05], [1.995, 8.492, 3.061], [1.989, 9.98, 1.124], [-0.018, 5.638, 5.097], [-0.053, 6.959, 7.176], [1.92, 8.581, 7.148], [1.984, 9.991, 4.998], [4.014, 0.032, 1.042], [3.998, 1.453, 3.054], [6.01, 2.815, 3.066], [6.008, 4.186, 1.054], [3.932, 0.109, 5.095], [3.979, 1.428, 7.171], [5.992, 2.833, 7.156], [6.007, 4.186, 5.079], [3.989, 5.536, 1.125], [3.978, 7.028, 3.045], [5.992, 8.403, 2.982], [6.013, 9.897, 1.047], [4.007, 5.563, 5.002], [4.059, 6.948, 7.168], [6.084, 8.477, 7.258], [6.007, 9.886, 5.104]]}}, "second_layer": {"material": "MgS", "cell": "four atoms", "unstrained_a_by_Vegards_law_A": 5.647, "mean_strain_in_plane_percent": 0.07, "strain_along_growth_axis_percent": -0.15, "mean_tensile_stress_in_plane_GPa": -0.1, "mean_bond_lengths_A": {"Mg–S": 2.445}, "band_gap_eV": {"HSE06": 4.554, "HSE06 with spin–orbit coupling": 4.532}, "HSE06_valleys_above_conduction_edge_eV": {"Γ": [0.0], "X": [0.29, 0.29, 0.29], "Δ": [0.49, 0.49, 0.5], "L": [1.71, 1.71, 1.72, 1.72]}, "r2SCAN_splitting_of_top_two_valence_bands_eV": 0.009, "structure_before_relaxing": {"cell_A": [[3.996, 0.0, 0.0], [0.0, 5.651, 0.0], [0.0, 0.0, 3.991]], "symbols": ["Mg", "S", "Mg", "S"], "positions_A": [[0.0, 0.0, 0.998], [0.0, 1.413, 2.994], [1.998, 2.826, 2.994], [1.998, 4.238, 0.998]]}, "structure_after_relaxing": {"cell_A": [[3.996, 0.0, 0.0], [0.0, 5.651, 0.0], [0.0, 0.0, 3.987]], "symbols": ["Mg", "S", "Mg", "S"], "positions_A": [[-0.0, -0.001, 0.997], [0.0, 1.414, 2.99], [1.998, 2.824, 2.99], [1.998, 4.239, 0.997]]}}, "superlattice_before_relaxing": {"cell_A": [[7.992, 0.0, 0.0], [0.0, 11.302, 0.0], [0.0, 0.0, 32.306]], "symbols": ["Ge", "Ge", "Ge", "Ge", "Ge", "Ge", "Ge", "Ge", "Ge", "Ge", "Ge", "Ge", "Ge", "Ge", "Sn", "Ge", "Ge", "Ge", "Ge", "Ge", "Ge", "Ge", "Ge", "Ge", "Ge", "Ge", "Ge", "Ge", "Ge", "Sn", "Ge", "Sn", "Ge", "Ge", "Ge", "Ge", "Ge", "Ge", "Ge", "Ge", "Ge", "Ge", "Ge", "Ge", "Ge", "Ge", "Sn", "Ge", "Ge", "Ge", "Ge", "Ge", "Ge", "Ge", "Ge", "Ge", "Ge", "Ge", "Ge", "Ge", "Ge", "Sn", "Ge", "Sn", "Mg", "S", "Mg", "S", "Mg", "S", "Mg", "S", "Mg", "S", "Mg", "S", "Mg", "S", "Mg", "S", "Mg", "S", "Mg", "S", "Mg", "S", "Mg", "S", "Mg", "S", "Mg", "S", "Mg", "S", "Mg", "S", "Mg", "S", "Mg", "S", "Mg", "S", "Mg", "S", "Mg", "S", "Mg", "S", "Mg", "S", "Mg", "S", "Mg", "S", "Mg", "S", "Mg", "S", "Mg", "S", "Mg", "S", "Mg", "S", "Mg", "S", "Mg", "S"], "positions_A": [[7.981, 0.052, 1.056], [7.989, 1.447, 3.054], [1.979, 2.831, 3.052], [1.979, 4.2, 1.04], [0.062, 0.13, 5.083], [0.015, 1.431, 7.172], [1.998, 2.857, 7.172], [1.98, 4.207, 5.094], [0.002, 5.614, 1.039], [0.013, 7.034, 3.05], [1.995, 8.492, 3.061], [1.989, 9.98, 1.124], [7.974, 5.638, 5.097], [7.938, 6.959, 7.176], [1.92, 8.581, 7.148], [1.984, 9.991, 4.998], [4.014, 0.032, 1.042], [3.998, 1.453, 3.054], [6.01, 2.815, 3.066], [6.008, 4.186, 1.054], [3.932, 0.109, 5.095], [3.979, 1.428, 7.171], [5.992, 2.833, 7.156], [6.007, 4.186, 5.079], [3.989, 5.536, 1.125], [3.978, 7.028, 3.045], [5.992, 8.403, 2.982], [6.013, 9.897, 1.047], [4.007, 5.563, 5.002], [4.059, 6.948, 7.168], [6.084, 8.477, 7.258], [6.007, 9.886, 5.104], [7.981, 0.052, 9.236], [7.989, 1.447, 11.233], [1.979, 2.831, 11.231], [1.979, 4.2, 9.22], [0.062, 0.13, 13.262], [0.015, 1.431, 15.351], [1.998, 2.857, 15.351], [1.98, 4.207, 13.273], [0.002, 5.614, 9.218], [0.013, 7.034, 11.23], [1.995, 8.492, 11.241], [1.989, 9.98, 9.304], [7.974, 5.638, 13.277], [7.938, 6.959, 15.355], [1.92, 8.581, 15.327], [1.984, 9.991, 13.178], [4.014, 0.032, 9.221], [3.998, 1.453, 11.233], [6.01, 2.815, 11.245], [6.008, 4.186, 9.233], [3.932, 0.109, 13.274], [3.979, 1.428, 15.35], [5.992, 2.833, 15.336], [6.007, 4.186, 13.258], [3.989, 5.536, 9.304], [3.978, 7.028, 11.224], [5.992, 8.403, 11.161], [6.013, 9.897, 9.227], [4.007, 5.563, 13.181], [4.059, 6.948, 15.348], [6.084, 8.477, 15.438], [6.007, 9.886, 13.283], [0.0, 11.301, 17.355], [0.0, 1.414, 19.349], [1.998, 2.824, 19.349], [1.998, 4.239, 17.355], [0.0, 11.301, 21.342], [0.0, 1.414, 23.335], [1.998, 2.824, 23.336], [1.998, 4.239, 21.342], [0.0, 11.301, 25.329], [0.0, 1.414, 27.322], [1.998, 2.824, 27.322], [1.998, 4.239, 25.329], [0.0, 11.301, 29.316], [0.0, 1.414, 31.309], [1.998, 2.824, 31.309], [1.998, 4.239, 29.316], [0.0, 5.65, 17.355], [0.0, 7.065, 19.349], [1.998, 8.475, 19.349], [1.998, 9.89, 17.355], [0.0, 5.65, 21.342], [0.0, 7.065, 23.335], [1.998, 8.475, 23.336], [1.998, 9.89, 21.342], [0.0, 5.65, 25.329], [0.0, 7.065, 27.322], [1.998, 8.475, 27.322], [1.998, 9.89, 25.329], [0.0, 5.65, 29.316], [0.0, 7.065, 31.309], [1.998, 8.475, 31.309], [1.998, 9.89, 29.316], [3.996, 11.301, 17.355], [3.996, 1.414, 19.349], [5.994, 2.824, 19.349], [5.994, 4.239, 17.355], [3.996, 11.301, 21.342], [3.996, 1.414, 23.335], [5.994, 2.824, 23.336], [5.994, 4.239, 21.342], [3.996, 11.301, 25.329], [3.996, 1.414, 27.322], [5.994, 2.824, 27.322], [5.994, 4.239, 25.329], [3.996, 11.301, 29.316], [3.996, 1.414, 31.309], [5.994, 2.824, 31.309], [5.994, 4.239, 29.316], [3.996, 5.65, 17.355], [3.996, 7.065, 19.349], [5.994, 8.475, 19.349], [5.994, 9.89, 17.355], [3.996, 5.65, 21.342], [3.996, 7.065, 23.335], [5.994, 8.475, 23.336], [5.994, 9.89, 21.342], [3.996, 5.65, 25.329], [3.996, 7.065, 27.322], [5.994, 8.475, 27.322], [5.994, 9.89, 25.329], [3.996, 5.65, 29.316], [3.996, 7.065, 31.309], [5.994, 8.475, 31.309], [5.994, 9.89, 29.316]]}, "superlattice_after_relaxing": {"cell_A": [[7.992, 0.0, 0.0], [0.0, 11.302, 0.0], [0.0, 0.0, 32.306]], "symbols": ["Ge", "Ge", "Ge", "Ge", "Ge", "Ge", "Ge", "Ge", "Ge", "Ge", "Ge", "Ge", "Ge", "Ge", "Sn", "Ge", "Ge", "Ge", "Ge", "Ge", "Ge", "Ge", "Ge", "Ge", "Ge", "Ge", "Ge", "Ge", "Ge", "Sn", "Ge", "Sn", "Ge", "Ge", "Ge", "Ge", "Ge", "Ge", "Ge", "Ge", "Ge", "Ge", "Ge", "Ge", "Ge", "Ge", "Sn", "Ge", "Ge", "Ge", "Ge", "Ge", "Ge", "Ge", "Ge", "Ge", "Ge", "Ge", "Ge", "Ge", "Ge", "Sn", "Ge", "Sn", "Mg", "S", "Mg", "S", "Mg", "S", "Mg", "S", "Mg", "S", "Mg", "S", "Mg", "S", "Mg", "S", "Mg", "S", "Mg", "S", "Mg", "S", "Mg", "S", "Mg", "S", "Mg", "S", "Mg", "S", "Mg", "S", "Mg", "S", "Mg", "S", "Mg", "S", "Mg", "S", "Mg", "S", "Mg", "S", "Mg", "S", "Mg", "S", "Mg", "S", "Mg", "S", "Mg", "S", "Mg", "S", "Mg", "S", "Mg", "S", "Mg", "S", "Mg", "S"], "positions_A": [[7.994, 0.078, 1.152], [7.999, 1.733, 2.973], [1.983, 3.145, 3.035], [1.997, 4.357, 0.929], [0.052, 0.425, 5.024], [0.014, 1.715, 7.12], [1.997, 3.136, 7.162], [1.974, 4.476, 5.091], [0.014, 5.751, 1.151], [0.015, 7.329, 3.044], [1.99, 8.789, 3.058], [2.001, 9.992, 0.937], [7.966, 5.901, 5.066], [7.934, 7.236, 7.134], [1.921, 8.855, 7.13], [1.974, 10.284, 4.989], [3.986, 0.097, 1.174], [3.982, 1.74, 3.022], [6.002, 3.109, 3.023], [5.987, 4.389, 0.954], [3.933, 0.385, 5.059], [3.977, 1.707, 7.13], [5.988, 3.11, 7.151], [6.01, 4.431, 5.066], [3.973, 5.767, 1.114], [3.971, 7.336, 2.994], [5.992, 8.693, 2.972], [5.983, 10.008, 0.92], [4.01, 5.81, 4.921], [4.059, 7.215, 7.09], [6.08, 8.752, 7.252], [6.009, 10.162, 5.098], [7.981, 0.328, 9.172], [7.987, 1.72, 11.166], [1.978, 3.109, 11.217], [1.977, 4.482, 9.205], [0.06, 0.412, 13.192], [0.021, 1.544, 15.351], [1.998, 2.965, 15.18], [1.981, 4.525, 13.242], [-0.0, 5.895, 9.173], [0.011, 7.313, 11.176], [1.993, 8.766, 11.233], [1.989, 10.256, 9.291], [7.975, 5.955, 13.23], [7.945, 7.068, 15.412], [1.952, 8.661, 15.213], [1.987, 10.277, 13.177], [4.01, 0.311, 9.168], [3.997, 1.733, 11.168], [6.009, 3.096, 11.231], [6.005, 4.471, 9.217], [3.929, 0.404, 13.201], [3.975, 1.545, 15.357], [5.993, 2.921, 15.15], [6.002, 4.506, 13.232], [3.986, 5.824, 9.25], [3.979, 7.314, 11.175], [5.993, 8.686, 11.157], [6.01, 10.178, 9.217], [4.002, 5.892, 13.157], [4.061, 6.982, 15.502], [6.064, 8.556, 15.324], [5.998, 10.172, 13.29], [-0.005, 11.2, 17.398], [-0.004, 1.16, 19.477], [1.992, 2.524, 19.385], [1.968, 3.972, 17.39], [0.003, 11.019, 21.425], [0.002, 1.161, 23.389], [1.999, 2.565, 23.346], [2.002, 3.982, 21.354], [0.001, 11.05, 25.375], [0.001, 1.167, 27.363], [1.997, 2.566, 27.304], [1.999, 3.987, 25.328], [-0.003, 11.046, 29.351], [-0.008, 1.222, 31.338], [1.995, 2.645, 31.29], [1.995, 4.0, 29.264], [-0.008, 5.421, 17.412], [0.004, 6.81, 19.422], [1.998, 8.213, 19.394], [1.991, 9.806, 17.517], [0.006, 5.392, 21.4], [0.003, 6.809, 23.384], [2.0, 8.215, 23.37], [2.004, 9.627, 21.387], [0.002, 5.393, 25.371], [0.001, 6.811, 27.363], [1.998, 8.218, 27.308], [1.999, 9.647, 25.34], [-0.001, 5.391, 29.358], [-0.004, 6.889, 31.334], [1.999, 8.312, 31.275], [1.997, 9.666, 29.256], [4.017, 11.172, 17.382], [4.009, 1.171, 19.449], [6.009, 2.539, 19.393], [6.027, 3.935, 17.366], [4.0, 11.031, 21.408], [3.999, 1.163, 23.382], [5.998, 2.568, 23.347], [5.997, 3.992, 21.36], [3.998, 11.051, 25.372], [3.997, 1.167, 27.364], [5.996, 2.566, 27.308], [5.997, 3.987, 25.331], [3.998, 11.048, 29.356], [3.999, 1.224, 31.348], [5.992, 2.668, 31.308], [5.996, 4.0, 29.268], [4.006, 5.287, 17.603], [3.999, 6.817, 19.493], [6.001, 8.206, 19.368], [6.021, 9.72, 17.408], [3.997, 5.388, 21.452], [3.998, 6.815, 23.415], [5.997, 8.216, 23.351], [5.995, 9.624, 21.36], [3.997, 5.387, 25.384], [3.996, 6.814, 27.363], [5.995, 8.214, 27.294], [5.996, 9.645, 25.325], [3.995, 5.381, 29.341], [3.995, 6.883, 31.298], [5.988, 8.318, 31.263], [5.993, 9.663, 29.239]]}, "run_times": ["r²SCAN+rVV10 relaxation of a strained layer in VASP, 2 runs (4 to 32 atoms): 64 to 2,312 s each on 16 vCPUs (AMD EPYC, Intel Xeon).", "r²SCAN and HSE06 levels of a strained layer in VASP, 2 runs (4 to 32 atoms): 69 to 4,309 s each on 16 vCPUs (AMD EPYC, Intel Xeon).", "r²SCAN levels of a strained layer, without and with spin–orbit coupling, in VASP, 2 runs (4 to 32 atoms): 46 to 1,283 s each on 16 vCPUs (AMD EPYC).", "r²SCAN relaxation of the superlattice in VASP (128 atoms): 2,172 s on 60 vCPUs (Intel Xeon)."]}